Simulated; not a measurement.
{"formula": "MoO3", "space_group": "Pnma", "property": "point defect", "of": {"defect": "O vacancy", "site": ["O", "4c", 0.2256, 0.25, 0.0345]}, "method": {"name": "DD-RSH-CAM supercell at one k-point, with the atoms relaxed from where r²SCAN+rVV10 left them after a search in PBEsol, and corrected for its size, with r²SCAN+rVV10's changes of energy in a larger supercell of 256 atoms", "program": "VASP 6.6.1, with our DFT code for the band gap and the permittivities, and pydefect 0.10.1 for the correction", "known_error": "Seven anion vacancies' levels were 0.2 eV from measured ones on average; those tests had no larger supercell and no relaxation in the hybrid."}, "notes": ["The remaining notes are on the crystal's structure and ground state.", "A real form can lie above another if it is made at high pressure or temperature. DFT can also misrank two forms, as r²SCAN puts rutile above anatase, and hcp Co above bcc.", "The gap in r²SCAN+rVV10 is typically 20 to 30% too narrow, by our tests."], "caution": "Some of these results are doubtful; see the notes after them.", "values": {"host_band_gap_eV": 4.67, "stable_charges": [2, 1, 0], "further_charges_may_be_stable": true, "transition_levels": [{"charges": "+2/+1", "above_valence_band_eV": 2.57, "below_conduction_band_eV": 2.1}, {"charges": "+1/0", "above_valence_band_eV": 3.58, "below_conduction_band_eV": 1.09}], "capture_of_a_carrier": {"charge_before": 1, "captures": "hole", "zero_phonon_line_eV": 2.57, "relaxation_energy_eV": 0.73, "mean_phonon_energy_meV": 99, "huang_rhys_factor": 7.4, "classical_barrier_to_nonradiative_capture_eV": 1.16, "emission_peak_if_radiative_eV": 1.84, "emission_width_at_300_K_eV": 0.65}}, "structure": {"cell": {"a": 13.767, "b": 3.677, "c": 3.906}, "sites": [["Mo", "4c", 0.105, 0.25, 0.0779], ["O", "4c", 0.0889, 0.25, 0.5206], ["O", "4c", 0.2256, 0.25, 0.0345], ["O", "4c", 0.4338, 0.25, 0.4999]], "relaxed_in": "r²SCAN+rVV10", "starting_structure": "a measured one from the Crystallography Open Database"}, "ground_state": {"method": "r²SCAN+rVV10", "program": "our DFT code", "energy_above_hull_meV_per_atom": 24, "magnetic_order": "none"}, "notes_on_the_results": {"notes": ["Charges from +2 to 0 were calculated, in a supercell of 128 atoms whose images lie 10.7 Å apart. There, at one mean-value k-point, away from Γ, VASP relaxed 20 defect structures with PBEsol, and then, with r²SCAN+rVV10, the best at each charge that the defect held. A relaxation stops, often at its first step in the second functional, once it is predicted to gain under 4 meV more in the first or 8 meV in the second, and that gain is counted. One that runs out of steps may have up to 50 meV left. The size correction (after Kumagai and Oba) uses a static permittivity of 7 to 29 by axis. Each of three sites of O had its own search through the charges. The numbers here are for the site O2, on which the defect costs least in r²SCAN+rVV10, to within 0.1 eV, in mid-gap.", "VASP then relaxed the perfect cell and four of the defect's structures in DD-RSH-CAM, on the same lattice but without dispersion forces. The perfect cell's atoms moved by up to 0.11 Å, which gained 3.12 eV, and the defect's structures were given the same moves beforehand. The valence-band top is the perfect cell's highest level, moved by r²SCAN's step from its k-point to the true top. The gap of 4.67 eV is DD-RSH-CAM's by our DFT code on r²SCAN's structure, plus the 0.50 eV by which relaxing widened it at the cell's k-point. DD-RSH-CAM's share of exact exchange falls from 100% at short range to 20% at long range, which is the inverse of the crystal's electronic permittivity, and is half way between at 0.3 Å. Where a band edge is made of d levels whose shell isn't full, DD-RSH-CAM's gap can be far too wide: by 1 to 3 eV in the monoxides from MnO to NiO (Liu et al., 2020, J. Phys.: Condens. Matter 32, 015502). In our tests it is 0.7 eV too wide in TiO₂, whose shell is empty, and in LiCoO₂, whose cobalt has no moment, it is 6.5 eV where HSE06 gives 4.2.", "With r²SCAN+rVV10, VASP also relaxed the states that are stable or nearly so in a larger supercell, of 256 atoms whose images lie 15.6 Å apart, and corrected them likewise. That changed their energies by −0.10 eV at +2 and +0.07 eV at +1. DD-RSH-CAM wasn't run in that cell, and its energies at those charges are given the same changes. A still larger cell might move a level by up to as much again, either way.", "As the Fermi level rises through the gap, the defect's charge goes from +2 to +1, then 0. (+2/+1) lies 2.57 eV above the valence-band top and 2.10 eV below the conduction-band bottom. (+1/0) lies 3.58 eV above the valence-band top and 1.09 eV below the conduction-band bottom. No negative state was found to be stable in the gap.", "Counting from the valence-band top, the study from r²SCAN+rVV10's energies, in HSE06's gap of 3.3 eV, has (+2/+1) at 1.82 eV; (+1/0) not settled. That puts (+2/+1) 1.46 eV below HSE06's conduction-band bottom. That study's energy at a charge of +1 isn't plain r²SCAN's, whose self-interaction tends to spread a carrier. The trapped electron's energy is taken from its orbital, as calculated in the same structure without that carrier. Not all of that study's levels are settled.", "At a charge of +2, one O atom nearby moves 2.4 Å, into the empty site (so that the vacancy is then on that atom's site), and then has 1 Mo at 1.63 Å. At a charge of +1, with one unpaired electron and 58% of the atoms' spin on one Mo, one O atom nearby moves 2.3 Å, into the empty site (so that the vacancy is then on that atom's site), and then has 1 Mo at 1.64 Å. At a charge of 0, one O atom nearby moves 2.4 Å, into the empty site (so that the vacancy is then on that atom's site), and then has 1 Mo at 1.64 Å.", "The defect's own relaxation in DD-RSH-CAM gained 0.31 eV at +2, 0.33 eV at +1 and 0.41 eV at 0. With self-interaction taken out, the study in r²SCAN traps an electron 1.46 eV from the conduction-band bottom, at a charge of +1. Methods can differ by half an eV or more on such a carrier, even on one structure.", "At a charge of +1 the defect can capture a hole from the valence-band top, which frees 2.57 eV. The atoms then move, by 1.3 amu^½ Å in mass-weighted distance, and give 0.73 eV to phonons, so the emission peaks at 1.84 eV. Of that relaxation, 0.19 eV is the correction for the cell's size, mostly for the ions' polarisation beyond it. The motion and its forces are only those within the cell. By the forces that set off that motion, the phonons' mean energy is 99 meV, and so the Huang–Rhys factor is 7.4. That makes the band 0.63 eV wide at half its height in the cold, and 0.65 eV at 300 K. The two states' parabolas cross 1.2 eV up, which is the classical barrier to capture without light. Any error in DD-RSH-CAM's gap passes into these energies. Stiff modes rule the phonons' mean energy, so the Huang–Rhys factor is a lower bound. This hybrid's light wasn't checked against measurement.", "No run was made at a negative charge, since the search stops where PBEsol shows no level of the defect's own for more electrons, so such a state isn't ruled out.", "The levels on the other sites are only for information, and are from r²SCAN+rVV10's energies in the first supercell, counted from HSE06's valence-band top. On O1 it costs 0.03 eV more in mid-gap, and has (+2/+1) at 1.59 eV; (+1/0) not settled. On O3 it costs 0.04 eV more in mid-gap, and has (+2/+1) at 1.58 eV; (+1/0) not settled. Another site is within 0.1 eV of the cheapest somewhere in the gap, and its deepest level may differ from the reported site's by over 0.25 eV, so the real crystal may have both sites' levels. So a lower state on another site may have been missed.", "At a charge of +2, +1 and 0 the vacancy has moved from the site that is named to a neighbouring one, which may be of another kind. Only the nearest neighbours are listed, so longer bonds may be left out. An element's sites are numbered in the order in which the structure lists them.", "The remaining notes are on the crystal's structure and ground state.", "The crystal lies 24 meV per atom above another structure of this formula, in space group P2_1/c."]}, "run_times": {"this_property": ["Our DFT code, r²SCAN DFPT permittivity and Born charges with their ground state (16 atoms, 50 k-points, further k-points of its own for the field's response): 13 s on 16 vCPUs (AMD EPYC).", "Our DFT code, RPA@r²SCAN dielectric matrix at one q-point with its ground state (16 atoms, 4 k-points, 825 empty bands, 150 eV screening cutoff): 14 s on 16 vCPUs (AMD EPYC).", "Our DFT code, DD-RSH-CAM single point (16 atoms, 50 k-points): 38 s on 16 vCPUs (AMD EPYC).", "Our DFT code, DD-RSH-CAM's screened stand-in single point with band energies (16 atoms, 50 k-points, bands at 5 k-points): 81 s on 16 vCPUs (AMD EPYC).", "Our DFT code, r²SCAN single point, 2 runs (16 atoms): 12 s (50 k-points) and 14 s (196 k-points) on 4 vCPUs (Intel Xeon).", "Our DFT code, r²SCAN single point with band energies, 3 runs (16 atoms): from 7 s (50 k-points, bands at 8 k-points) to 12 s (120 k-points, bands at 4 k-points) on 4 vCPUs, summing to 29 s.", "Our DFT code, HSE06 single point with band energies (16 atoms, 50 k-points, bands at 5 k-points): 41 s on 16 vCPUs (AMD EPYC).", "Our DFT code, r²SCAN DFPT Γ-point phonons, permittivity and Born charges with their ground state (16 atoms, 50 k-points, further k-points of its own for the field's response): 2.6 min on 4 vCPUs (Intel Xeon Platinum 8488C).", "pydefect, finite-size charge corrections, 41 runs: 2 to 6 s each on 4 vCPUs, summing to 2.2 min.", "Its runs, timed or not, include those on the perfect crystal, and the semilocal search for the defect's structures."]}}